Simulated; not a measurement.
{"formula": "Ag2PdF4", "space_group": "I4/mmm", "property": "band gap", "method": {"name": "HSE06, without phonons or spin–orbit coupling, but for the values that name the coupling", "program": "dft", "known_error": "We have no test on such crystals, and in our tests on nine compounds of Pd, Pt or Ir without moments, none an oxide, fluoride or chloride, HSE06 missed the measured gap by 0.3 eV on average, either way."}, "notes": ["If this gap lies between the filled and the empty d levels of Pd, excitations within that shell can absorb light far below it.", "Coordinates of k are in the reciprocal axes of the conventional cell."], "values": {"band_gap_eV": 3.3, "gap_type": "indirect", "valence_top_at": "zone-boundary point k = (0.5, 0.5, 0)", "conduction_bottom_at": "Γ", "least_direct_gap_eV": 3.64, "least_direct_gap_at": "Γ", "band_gap_with_spin_orbit_eV": 3.24}, "structure": {"cell": {"a": 5.867, "c": 6.097}, "sites": [["Ag", "4d", 0, 0.5, 0.25], ["Pd", "2a", 0, 0, 0], ["F", "8h", 0.2377, 0.2377, 0]], "relaxed_in": "r²SCAN", "starting_structure": "a calculated one from the Alexandria database"}, "ground_state": {"method": "r²SCAN", "program": "dft", "energy_above_hull_meV_per_atom": 39, "band_gap_eV": 1.94, "magnetic_order": "none"}, "notes_on_the_results": {"notes": ["The gap with spin–orbit coupling is HSE06's, less the 0.06 eV that the coupling takes from the gap in r²SCAN on this structure.", "The remaining notes are on the crystal's structure and ground state.", "The crystal lies 39 meV per atom above another structure of this formula, one built by analogy with a form of Ag₂NiF₄, in space group P2_1/c."]}, "run_times": {"this_property": ["HSE06 single point with band energies (7 atoms, 5×5×5 k-mesh, bands at 5 k-points): 11 s on 16 vCPUs (AMD EPYC).", "r²SCAN+SOC single point with band energies (7 atoms, 5×5×5 k-mesh, with a search for the band edges over many further k-points): 5 s on 16 vCPUs (AMD EPYC).", "Together these used 4.3 vCPU-minutes.", "Of these, the runs added for a study of the band edges with spin–orbit coupling (methods run: r²SCAN+SOC) used 80 vCPU-seconds.", "A calculation may also rest on runs that weren't added for it."]}}